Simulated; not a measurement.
{"material": "amorphous SiO₂/largely crystalline HfO₂ with an oxide layer of 75% Ti and 25% Ta", "family": "dipole layers between amorphous silica and largely crystalline hafnia", "design": {"dopant": "Ti", "codopant": "Ta", "share": 25}, "added_cations_1e14_per_cm2": {"Ta": 1.81, "Ti": 5.44}, "method": "Learned potentials made this structure. NEP89 quenched the two films, and PET-MAD relaxed them, and then, with every mass set to 25 u, melted the middle of the stack at 5000 K, held it at 3200 K for 4.5 ps, cooled it to 1400 K in 9 ps and then to 100 K, and relaxed it. r²SCAN at 500 eV (PAW, Γ point, dipole correction) then relaxed it for up to 12 steps, towards 0.12 eV/Å. Atoms tagged 0 stayed where the potentials put them, and those tagged 2 moved as one body. The undoped stacks' and crystalline oxides' values were calculated beforehand in the DFT code, with the same PAW files. A threshold shift is the vacuum step of a blank, which is the same stack with a layer of HfO₂, less this stack's.", "check_against_measurements": "This method missed its check: for six elements, differences between mean shifts were 0.32 V off, where 0.25 was allowed and predicting no change gives 0.44. That supports a large change's direction, and not its size. The other quantities are unchecked. Measured with Ti alone, in other stacks: about +0.25 V for 1 nm of its oxide (Maeng et al., Applied Physics Letters 96, 082905, 2010).", "limits": "There is no silicon channel, gate metal or fixed charge, and the layer was put at the interface by hand. The potentials have no explicit long-range electrostatics. PET-MAD's energies favour large dipoles more than r²SCAN's do, so it probably exaggerates differences between layers. The slab's free faces can set its gap. The melt's height is fixed by an assumed volume for each oxide, which the added thickness mostly repeats.", "note": "This is one small glass. Its step scatters from glass to glass by 0.6 to 1.2 V, depending on the layer, so only the mean of many is a prediction. A state's shares are as the DFT code divides it among the atoms, and another division would give other shares.", "zero_of_the_shifts": "The blank only adds HfO₂ to HfO₂, which should shift nothing, yet its vacuum step lies 0.26 ± 0.05 V from that of the stack with no layer, for an unknown cause. So the zero of these shifts is unsure by about that much, and those from the blank were mostly more negative than the measured ones.", "threshold_shift_of_all_cells_V": {"mean": -0.002, "standard_error": 0.066, "cells": 128, "mean_from_the_stack_with_no_layer": 0.263}, "r2SCAN": {"vacuum_step_hafnia_less_silica_eV": -0.931, "slab_gap_eV": 3.011, "highest_filled_state_shares": {"Si": 0.0, "O": 0.95, "Hf": 0.05, "Ti": 0.0, "Ta": 0.0}, "lowest_empty_state_shares": {"Si": 0.0, "O": 0.21, "Hf": 0.02, "Ti": 0.72, "Ta": 0.05}, "threshold_shift_V": -0.685, "largest_force_left_eV_per_angstrom": 0.118, "dopants": {"Ta": {"effective_coordination_number": 5.52, "oxygen_bond_angstrom": 1.969, "share_of_its_oxygens_on_Si": 0.33, "share_of_its_oxygens_on_Hf": 0.67}, "Ti": {"effective_coordination_number": 4.42, "oxygen_bond_angstrom": 1.874, "share_of_its_oxygens_on_Si": 0.42, "share_of_its_oxygens_on_Hf": 0.5}}, "Si_O_Si_bridges": 40, "oxygens_on_one_Si": 16, "O_O_bonds": 0}, "structure_from_the_learned_potentials": {"cell_angstrom": [10.5, 10.5, 29.0], "elements": "Si O Si O O O O O O Si O O O O Si Si O Si O Si O O O O Si O Si Si O O Si O O Si Si Si O O O Si O Si O O O Si Si Si Si O O O O O O O O O O O Si Si O O Si O O Si O O O O Hf O O O O O O O O O O O Hf Hf Hf O Hf O O O O O Hf Hf O O Hf O Hf O O O Hf O O O O Hf Hf O O Hf O O O O Hf Hf O O Hf Hf O O Hf O O Hf O O O Hf Hf O O O Hf O Hf O Hf O O O Ti O O Ta O O Ta O Ti O O Ti O Ti O Ti O O Ti O O O O", "tags": "1110101011001010111000011000011000001001101011011110011011100010000111001111212221121112122211122121222212112221222121112112111221111221122122221111111111111111111111111", "positions_angstrom": [[5.408, 8.203, 11.605], [9.884, 1.262, 10.081], [2.625, 8.942, 11.464], [9.895, 1.526, 6.165], [6.168, 4.262, 12.954], [2.95, 8.216, 5.443], [4.021, 8.756, 12.247], [3.954, 6.67, 8.868], [7.111, 1.276, 17.664], [8.728, 2.223, 10.79], [7.539, 0.433, 5.397], [5.524, 9.154, 5.368], [0.452, 4.152, 13.624], [8.316, 4.594, 7.809], [7.771, 10.112, 11.572], [4.426, 3.384, 8.691], [6.594, 9.164, 12.169], [7.261, 4.254, 8.981], [1.693, 2.034, 10.667], [0.412, 2.685, 6.708], [1.203, 8.597, 7.354], [1.874, 0.763, 8.333], [1.94, 2.366, 6.292], [7.093, 5.256, 10.255], [9.92, 4.677, 12.488], [10.326, 4.081, 6.143], [7.068, 9.426, 5.838], [8.041, 10.284, 8.438], [0.317, 2.795, 8.337], [5.446, 8.467, 9.999], [1.667, 1.379, 12.16], [9.375, 7.399, 7.389], [2.1, 6.208, 6.937], [9.219, 7.242, 5.771], [4.06, 9.236, 6.098], [2.875, 1.327, 7.143], [0.261, 1.35, 13.051], [3.12, 4.274, 8.363], [8.546, 5.795, 5.446], [3.869, 1.975, 16.322], [9.043, 9.73, 12.511], [1.636, 7.568, 6.165], [7.991, 6.445, 15.65], [5.764, 4.244, 8.338], [9.428, 3.384, 11.643], [1.392, 5.839, 16.09], [8.265, 1.59, 6.274], [4.154, 8.257, 9.078], [0.721, 6.888, 10.6], [4.637, 3.543, 10.36], [7.757, 9.926, 9.966], [0.289, 7.352, 5.238], [3.415, 0.221, 6.099], [10.405, 5.815, 11.454], [2.909, 8.954, 9.86], [9.588, 9.929, 8.102], [8.669, 5.393, 13.214], [7.725, 2.891, 9.732], [7.803, 1.252, 11.742], [7.849, 1.303, 7.852], [10.303, 8.498, 8.152], [2.657, 5.803, 8.412], [1.542, 6.001, 9.537], [7.112, 9.356, 7.47], [8.732, 4.411, 6.265], [4.313, 8.902, 7.649], [8.168, 8.371, 5.237], [0.831, 1.637, 9.34], [1.999, 10.319, 11.975], [10.413, 7.987, 9.7], [4.19, 2.051, 7.788], [7.878, 3.098, 5.772], [3.972, 9.96, 18.185], [4.22, 6.088, 19.914], [0.778, 5.808, 20.02], [9.676, 8.495, 17.863], [0.761, 4.191, 23.762], [4.252, 0.407, 16.39], [4.262, 4.191, 23.762], [0.762, 9.44, 23.763], [9.514, 1.782, 21.753], [7.999, 5.764, 20.208], [4.489, 5.422, 16.756], [7.762, 9.439, 23.762], [8.405, 2.163, 16.398], [4.596, 4.579, 18.593], [5.731, 7.777, 19.657], [4.264, 9.44, 23.762], [2.405, 7.318, 19.492], [6.013, 9.757, 21.943], [6.011, 1.784, 21.753], [9.514, 9.756, 21.942], [7.403, 8.638, 16.67], [2.317, 2.263, 15.879], [6.104, 7.027, 16.534], [2.512, 8.289, 23.333], [4.259, 6.999, 23.7], [6.45, 6.164, 18.326], [9.513, 3.04, 23.335], [4.81, 8.057, 17.591], [4.263, 5.624, 22.232], [7.765, 4.19, 23.763], [7.765, 6.998, 23.703], [4.264, 1.75, 23.71], [9.486, 7.214, 19.659], [2.512, 4.509, 21.944], [2.256, 0.763, 18.327], [7.785, 8.334, 19.681], [9.514, 4.504, 21.94], [6.013, 3.039, 23.336], [9.514, 8.289, 23.334], [10.172, 1.72, 15.376], [0.763, 6.998, 23.707], [4.264, 0.378, 22.237], [2.507, 7.035, 21.749], [4.548, 3.279, 20.151], [0.764, 1.749, 23.708], [1.742, 6.23, 17.679], [7.83, 9.863, 18.25], [0.725, 9.922, 18.541], [2.514, 1.787, 21.754], [9.769, 9.276, 15.158], [9.442, 1.91, 19.667], [2.513, 3.041, 23.337], [0.681, 3.059, 19.679], [0.696, 8.386, 19.928], [2.767, 2.248, 19.642], [6.014, 4.507, 21.944], [6.014, 7.033, 21.751], [6.078, 1.921, 19.512], [4.228, 2.45, 17.872], [0.5, 0.538, 20.171], [7.819, 0.614, 20.095], [7.764, 0.374, 22.235], [0.762, 5.626, 22.233], [9.292, 3.325, 18.005], [5.924, 9.805, 18.878], [7.763, 1.748, 23.705], [0.764, 0.377, 22.236], [5.669, 6.083, 14.708], [7.765, 5.624, 22.233], [9.516, 7.032, 21.751], [6.013, 8.29, 23.333], [2.514, 9.761, 21.945], [2.55, 4.099, 18.637], [3.919, 8.598, 19.975], [7.322, 5.045, 14.305], [2.583, 5.57, 15.015], [4.262, 0.778, 19.987], [9.424, 0.247, 14.107], [2.295, 8.761, 17.976], [0.727, 4.369, 16.45], [0.629, 4.543, 18.419], [1.61, 7.707, 11.689], [5.67, 4.848, 11.335], [7.697, 3.705, 15.426], [7.87, 0.842, 14.846], [4.284, 4.859, 15.091], [4.635, 3.091, 15.353], [7.882, 4.598, 18.81], [6.381, 3.677, 18.209], [9.241, 7.758, 16.125], [9.571, 0.619, 17.967], [9.47, 5.764, 18.201], [1.136, 2.67, 14.533], [7.819, 3.168, 20.054], [2.472, 2.264, 13.235], [5.345, 6.601, 11.823], [0.276, 6.893, 15.617]]}, "structure_after_r2SCAN": {"cell_angstrom": [10.5, 10.5, 29.0], "elements": "Si O Si O O O O O O Si O O O O Si Si O Si O Si O O O O Si O Si Si O O Si O O Si Si Si O O O Si O Si O O O Si Si Si Si O O O O O O O O O O O Si Si O O Si O O Si O O O O Hf O O O O O O O O O O O Hf Hf Hf O Hf O O O O O Hf Hf O O Hf O Hf O O O Hf O O O O Hf Hf O O Hf O O O O Hf Hf O O Hf Hf O O Hf O O Hf O O O Hf Hf O O O Hf O Hf O Hf O O O Ti O O Ta O O Ta O Ti O O Ti O Ti O Ti O O Ti O O O O", "tags": "1110101011001010111000011000011000001001101011011110011011100010000111001111212221121112122211122121222212112221222121112112111221111221122122221111111111111111111111111", "positions_angstrom": [[5.425, 8.186, 11.597], [9.879, 1.242, 10.059], [2.642, 8.928, 11.472], [9.895, 1.526, 6.165], [6.144, 4.187, 12.878], [2.95, 8.216, 5.443], [4.034, 8.711, 12.252], [3.954, 6.67, 8.868], [6.974, 1.263, 17.569], [8.729, 2.206, 10.767], [7.539, 0.433, 5.397], [5.524, 9.154, 5.368], [0.399, 4.166, 13.567], [8.316, 4.594, 7.809], [7.777, 10.098, 11.565], [4.426, 3.384, 8.691], [6.598, 9.157, 12.171], [7.265, 4.231, 8.978], [1.685, 2.017, 10.657], [0.412, 2.685, 6.708], [1.203, 8.597, 7.354], [1.874, 0.763, 8.333], [1.94, 2.366, 6.292], [7.124, 5.225, 10.254], [9.877, 4.689, 12.43], [10.326, 4.081, 6.143], [7.068, 9.426, 5.838], [8.041, 10.284, 8.438], [0.317, 2.795, 8.337], [5.456, 8.462, 9.995], [1.674, 1.366, 12.148], [9.375, 7.399, 7.389], [2.1, 6.208, 6.937], [9.219, 7.242, 5.771], [4.06, 9.236, 6.098], [2.875, 1.327, 7.143], [0.26, 1.323, 13.023], [3.12, 4.274, 8.363], [8.546, 5.795, 5.446], [3.778, 1.955, 16.222], [9.059, 9.683, 12.467], [1.636, 7.568, 6.165], [7.86, 6.425, 15.546], [5.764, 4.244, 8.338], [9.443, 3.387, 11.572], [1.27, 5.815, 15.978], [8.265, 1.59, 6.274], [4.16, 8.256, 9.078], [0.72, 6.898, 10.594], [4.633, 3.503, 10.346], [7.74, 9.938, 9.961], [0.289, 7.352, 5.238], [3.415, 0.221, 6.099], [10.365, 5.841, 11.422], [2.922, 8.95, 9.868], [9.588, 9.929, 8.102], [8.597, 5.364, 13.14], [7.696, 2.852, 9.723], [7.836, 1.238, 11.758], [7.849, 1.303, 7.852], [10.303, 8.498, 8.152], [2.657, 5.803, 8.412], [1.545, 6.002, 9.54], [7.112, 9.356, 7.47], [8.732, 4.411, 6.265], [4.313, 8.902, 7.649], [8.168, 8.371, 5.237], [0.827, 1.631, 9.332], [2.042, 10.313, 11.991], [10.423, 8.005, 9.699], [4.19, 2.051, 7.788], [7.878, 3.098, 5.772], [3.845, 9.935, 18.052], [4.082, 6.08, 19.793], [0.642, 5.789, 19.896], [9.547, 8.464, 17.765], [0.626, 4.183, 23.64], [4.137, 0.384, 16.26], [4.128, 4.184, 23.64], [0.627, 9.432, 23.64], [9.379, 1.774, 21.63], [7.867, 5.757, 20.084], [4.362, 5.406, 16.653], [7.628, 9.431, 23.639], [8.286, 2.114, 16.316], [4.447, 4.56, 18.496], [5.605, 7.763, 19.542], [4.129, 9.432, 23.64], [2.28, 7.315, 19.377], [5.878, 9.749, 21.82], [5.876, 1.776, 21.631], [9.379, 9.749, 21.819], [7.287, 8.614, 16.552], [2.22, 2.269, 15.826], [5.965, 7.01, 16.417], [2.377, 8.282, 23.211], [4.124, 6.992, 23.578], [6.325, 6.18, 18.208], [9.379, 3.032, 23.213], [4.664, 8.043, 17.444], [4.128, 5.617, 22.11], [7.63, 4.182, 23.641], [7.63, 6.99, 23.58], [4.129, 1.742, 23.587], [9.359, 7.196, 19.538], [2.377, 4.501, 21.822], [2.13, 0.743, 18.216], [7.663, 8.32, 19.573], [9.379, 4.496, 21.818], [5.878, 3.032, 23.214], [9.379, 8.281, 23.211], [10.076, 1.727, 15.309], [0.628, 6.99, 23.584], [4.129, 0.37, 22.114], [2.372, 7.028, 21.626], [4.403, 3.265, 20.046], [0.629, 1.741, 23.586], [1.62, 6.207, 17.561], [7.689, 9.834, 18.142], [0.598, 9.904, 18.42], [2.38, 1.779, 21.632], [9.734, 9.268, 15.137], [9.309, 1.884, 19.553], [2.378, 3.034, 23.215], [0.546, 3.041, 19.576], [0.568, 8.372, 19.81], [2.631, 2.222, 19.528], [5.879, 4.499, 21.822], [5.879, 7.025, 21.628], [5.944, 1.921, 19.404], [4.13, 2.422, 17.769], [0.364, 0.523, 20.044], [7.686, 0.599, 19.975], [7.629, 0.367, 22.113], [0.627, 5.619, 22.11], [9.168, 3.302, 17.899], [5.794, 9.752, 18.751], [7.628, 1.74, 23.582], [0.629, 0.369, 22.114], [5.55, 6.022, 14.599], [7.63, 5.616, 22.111], [9.381, 7.024, 21.628], [5.878, 8.282, 23.21], [2.379, 9.753, 21.823], [2.418, 4.059, 18.515], [3.787, 8.589, 19.85], [7.248, 5.015, 14.235], [2.468, 5.552, 14.911], [4.146, 0.759, 19.861], [9.396, 0.219, 14.066], [2.162, 8.742, 17.856], [0.61, 4.344, 16.343], [0.496, 4.516, 18.313], [1.615, 7.7, 11.69], [5.669, 4.825, 11.295], [7.609, 3.68, 15.357], [7.808, 0.772, 14.775], [4.163, 4.824, 14.996], [4.545, 3.058, 15.246], [7.752, 4.582, 18.701], [6.244, 3.68, 18.116], [9.119, 7.729, 16.042], [9.434, 0.6, 17.837], [9.337, 5.749, 18.072], [1.055, 2.678, 14.481], [7.692, 3.157, 19.945], [2.436, 2.297, 13.211], [5.408, 6.588, 11.818], [0.134, 6.847, 15.505]]}, "run_times": ["melt and quench of 2 cells with the learned potential PET-MAD, 64 runs (169 atoms): 2,321 to 8,262 s each on 4 vCPUs (AMD EPYC, Intel Xeon).", "r²SCAN relaxation, 128 runs (169 atoms): 108 to 1,834 s each on 16 vCPUs (AMD EPYC, Intel Xeon).", "HSE06 single point, 4 runs (169 atoms): 456 to 996 s each on 16 vCPUs (AMD EPYC, Intel Xeon)."]}